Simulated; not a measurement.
{"formula": "NaAgCrBr6", "space_group": "P312", "property": "magnetic ground state among collinear orders", "method": {"name": "r²SCAN+U+rVV10 (U = 1 eV on Cr)", "program": "dft", "known_error": "On oxides and halides with a U in our tests, it told rightly whether a magnet has a net moment or is an antiferromagnet in 158 of 184, missed measured ordered moments by 0.3 μB on average, and gave an order to 10 of 11 that really have none. Its competing phases and elements may have used any of our builds. Put on one zero, their energies agreed within 0.13 meV per atom in nine of ten, but about one magnetic run in fifty ended in another state."}, "notes": ["The moments are spins alone, and a site's is that within a sphere whose radius is about 0.4 of its atom's shortest bond.", "The polarisation is averaged over about 0.1 eV."], "caution": "Some of these results are doubtful; see the notes after them.", "structure": {"cell": {"a": 6.741, "c": 6.23}, "sites": [["Na", "1a", 0, 0, 0], ["Ag", "1d", "1/3", "2/3", 0.5], ["Cr", "1f", "2/3", "1/3", 0.5], ["Br", "6l", 0.3708, 0.0241, 0.7362]], "relaxed_in": "r²SCAN+U+rVV10 (U = 1 eV on Cr)", "starting_structure": "a calculated one from the Alexandria database"}, "values": {"magnetic_order": "ferrimagnetic", "kind_of_order_is_decided_in_this_method": true, "net_moment_μB_per_formula_unit": 2.0, "magnetisation_T": 0.095, "site_moments_μB": {"Ag": -0.28, "Cr": 2.9, "Br": -0.12}, "spin_polarisation_at_fermi_level_percent": 99, "whole_band_gap_of_the_insulating_spin_eV": 3.15, "list_of_orders": [{"order": "parallel spins on Cr with Ag opposed", "energy_meV_per_magnetic_atom": 0}, {"order": "spins opposed in half of the Cr–Cr pairs at 6.23 Å and none at 6.74 Å", "energy_meV_per_magnetic_atom": 16.3}, {"order": "spins opposed in all of the Cr–Cr pairs at 6.23 Å and 2/3 at 6.74 Å", "energy_meV_per_magnetic_atom": 31}, {"order": "spins opposed in none of the Cr–Cr pairs at 6.23 Å and 2/3 at 6.74 Å", "energy_meV_per_magnetic_atom": 36}]}, "ground_state": {"method": "r²SCAN+U+rVV10", "program": "dft", "energy_above_hull_meV_per_atom": 63}, "notes_on_the_results": {"notes": ["By their coarse meshes of k-points, the list's energies can be several meV off.", "This is the lowest state found from 14 collinear starts. The list's distances and energies, per Cr, are from rougher runs with fewer k-points, on the structure relaxed from parallel spins. With the full k-points, and relaxed only where that promised a gain, the best other state of short period whose large spins aren't parallel (spins opposed in all of the pairs at 6.23 Å and 2/3 at 6.74 Å) lies 31 meV per Cr higher. An order that turns over less often, as with two layers up and two down, or unevenly, as with one spin in four, lies closer to parallel spins, at +16.0 meV per Cr with the full k-points, but isn't counted as the best other state. The list leaves out further states, from +37 up.", "The electrons with a U may settle in several states, and this is the lowest that a search found in this cell. A run that starts from free atoms' orbitals, with high parallel spins, ends instead in another metallic state. That lies 5 meV per atom above the lowest state that a search of the orbitals finds, with both on a starting guess that a learned potential had relaxed and DFT hadn't.", "It is a half-metal, with its gap in the minority spin.", "The crystal comes out as a metal with its U, which suits insulators: a U favours moments, and an order of charges or orbitals that would open a gap can be missed."]}}